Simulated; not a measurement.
{"fragment": "MoI3", "formula": "MoI3", "face": "β-Mo₂N(001)", "about": "Part of a network of reactions for the thermal atomic layer deposition of Mo2N on itself. The slab was cut from the crystal at rev-vdW-DF2's lattice (a = 4.244, c = 7.987 Å), and is 10.3 Å thick, with its lowest 67% of atoms held and Mo and N outermost. In rev-vdW-DF2 it had the lowest surface energy of 12 endings with the film's own formula, of 8 low-index faces that aren't polar, each in its smallest cell. In rev-vdW-DF2's tests of this slab with Cl, CO and an adatom, a finer k-mesh than the energies' moved an energy of adsorption by up to 0.03 eV (1.3%), a wider cell (where the site was the same) by 0.01 eV (0.4%), and more held layers by 0.01 eV (0.6%), where the percentages are of those energies' mean size. In rev-vdW-DF2 3.5% of the bulk crystal's phonon modes are imaginary, down to 125i cm⁻¹, so it may distort, though this slab didn't. By that functional's static energies this ending would take up more N wherever the film is stable, so a lone fragment here binds to a face that would probably be partly covered. Vibrations are taken on a rigid slab, so by the reduced mass the stretch of a bond to one of its N, other than H's, can be a quarter or more too low. The film is taken to be this form of the crystal, though it may grow in another, or be amorphous.", "method": "Plane-wave PAW DFT. rev-vdW-DF2 made the structures and vibrations, from starts that learned potentials proposed, and r²SCAN+rVV10, optB88-vdW and RPBE are single points on those structures. optB88-vdW is close kin to rev-vdW-DF2, so their agreement shows little, and RPBE has no dispersion, so it binds large fragments too weakly. A star marks what is adsorbed. Each fragment is alone in its cell on a clean face, where a film that grows is crowded and rough. Energies are electronic, with no zero-point energy unless they say so. The slab is Mo72N36, with its lowest 72 atoms held, in a cell of 1.08 nm² by 27.5 Å, with a dipole correction. Its k-mesh is 2×2 shifted for structures and 3×3 shifted for energies, which are extrapolated from a Gaussian smearing of 0.2 eV. Each energy had a search for lower electronic states. rev-vdW-DF2's also tested for a magnet, and the other methods have spin only where it found one. Free molecules and solids were relaxed in rev-vdW-DF2 too, in cells and meshes of their own, and each method has one cutoff for them and the slab. Atoms count as bonded within 1.22 times the sum of their covalent radii plus 0.1 Å, and hollows of different stacking aren't told apart. Wavenumbers are with the slab held still, so by the reduced mass the stretch of a bond to one of its atoms is too low, by up to about half where that atom is much the lighter.", "search": "The learned potential PET-MAD relaxed 112 starts, which were made by docking it at random sites. It then tried 64 changes to the lowest. Another learned potential relaxed 144 more starts. DFT relaxed 5 of the proposed structures.", "known_errors": ["Against 9 binding energies of H, O and small molecules on Ru, Rh and Ir, derived from measurements, the mean absolute error was 0.33 eV (29% of the mean size) in rev-vdW-DF2, 0.49 (43%) in r²SCAN+rVV10, 0.33 (29%) in optB88-vdW and 0.29 (25%) in RPBE. In rev-vdW-DF2, all of them were too strong. RPBE's error is mostly that of NH₃ and two alkanes, which it binds too weakly or not at all. In rev-vdW-DF2, 7 differences between them of over 0.2 eV (0.61 on average) were 25% off, and 100% had the right sign. So rev-vdW-DF2 missed our pass mark (0.2 eV and 25%, with differences under 50% off and 85% right in sign). Trends between faces are barely tested. No measured case had a halogen, a precursor or a large ligand, or was on Mo or a compound.", "In all 26 whole reactions that were checked against tabulated enthalpies (of metal halides, carbonyls and RuO₄), all four methods put the way from the gaseous precursor to the film too far uphill, by a mean 1.6 to 1.9 eV a molecule (47% to 57% of the mean size). Their spread doesn't show this error, and how it's shared among the steps is unknown.", "A random 75 early fragments were searched again, about three times as hard and from another seed. In rev-vdW-DF2 that found a state over 0.1 eV lower (3% of a mean formation energy) in 6 of them, by at most 0.8 eV. The larger ones among them had had about 50 to 65 starts on PET-MAD, where later ones have 112."], "first_starts_that_became_something_else_on_PET-MAD": {"MoI2* + I*": 105, "MoI* + 2 I*": 5}, "adsorption_energy_eV": {"reaction": "MoI3(g) → MoI3*", "unpaired_electrons_in_the_gas": 3, "rev-vdW-DF2": -5.71, "r²SCAN+rVV10": -5.77, "optB88-vdW": -5.63, "RPBE": -3.33, "range": "2.44 eV, 48% of their mean size (0.14 eV without RPBE)", "signs": "agree"}, "formation_energy_eV": {"reaction": "Mo(solid) + 3 HI(g) → MoI3* + 1.5 H2(g)", "rev-vdW-DF2": -4.83, "r²SCAN+rVV10": -5.35, "optB88-vdW": -5.04, "RPBE": -2.99, "range": "2.36 eV, 52% of their mean size (0.52 eV without RPBE)", "signs": "agree"}, "desorption": {"about": "Whole, by detailed balance with an ideal gas, assuming that every collision sticks with no barrier, on 15 sites a nm². It may react sooner. The adsorbate's atoms vibrate harmonically on a rigid slab, with imaginary modes and those under 50 cm⁻¹ raised to that, which understates the entropy of what is loosely bound.", "°C": [200, 300, 400], "rev-vdW-DF2_zero_point_change_on_adsorbing_eV": 0.02, "free_energy_of_adsorption_at_10_Pa_eV": {"rev-vdW-DF2": [-4.26, -3.97, -3.69], "r²SCAN+rVV10": [-4.32, -4.03, -3.75], "optB88-vdW": [-4.18, -3.89, -3.61], "RPBE": [-1.89, -1.6, -1.32]}, "log10_rate_constant_per_s": {"rev-vdW-DF2": [-41.8, -31.4, -24.1], "r²SCAN+rVV10": [-42.5, -31.9, -24.6], "optB88-vdW": [-40.9, -30.7, -23.5], "RPBE": [-16.5, -10.5, -6.4], "range": [26.0, 21.4, 18.2], "range_without_RPBE": [1.6, 1.2, 1.1]}}, "in_rev-vdW-DF2": {"bonded": "Mo to 4 Mo and 1 N; I to 4 Mo (×2); I to 1 Mo", "bonds_to_the_slab_Å": {"Mo1–N(s)": [1.94], "Mo1–Mo(s)": [2.62, 2.7, 2.74, 2.77], "I2–Mo(s)": [3.0, 3.1, 3.26, 3.34], "I3–Mo(s)": [2.81], "I4–Mo(s)": [2.98, 3.03, 3.22, 3.4]}, "own_bonds_Å": {"Mo1–I2": 3.12, "Mo1–I3": 2.81, "Mo1–I4": 3.19}, "bader_charge_e": -0.73, "bader_charges_e": {"Mo1": 0.52, "I2": -0.41, "I3": -0.43, "I4": -0.41}, "work_function_eV": {"clean": 4.15, "with_it": 4.35}, "d_band_centre_of_the_bonded_atoms_when_clean_eV": -0.3, "largest_move_of_a_slab_atom_Å": 0.52, "wavenumbers_cm-1": "31 38 47 48 53 64 74 84 96 105 149 279", "structure_Å": "Mo1 0.00 0.00 1.40; I2 -0.11 -3.04 2.10; I3 -1.76 1.70 2.79; I4 3.11 0.23 2.08; Mo(s) -1.66 1.70 -0.02; Mo(s) 1.37 -1.35 -0.37; N(s) -0.23 0.29 -0.50; Mo(s) -1.68 -1.36 -0.22; Mo(s) 1.41 1.71 -0.21; Mo(s) -1.65 -4.25 -0.30; Mo(s) 1.29 -4.28 -0.25; Mo(s) 4.31 1.66 -0.30; Mo(s) 4.30 -1.21 -0.24"}, "doubts": ["Some of these results are doubtful; see the notes after them."], "notes_on_the_results": {"doubts": ["In DFT 4 of its 5 starts didn't stay whole, and the lowest of those became MoI2* + I*, so this minimum may be a high and short-lived one, whose energy is no guide to how strongly the face binds it."]}, "run_times": ["a search for a fragment's poses with the learned potential PET-MAD (112 atoms): 836 s on 16 vCPUs (Intel Xeon).", "relaxations with a learned potential, and not DFT (112 atoms): 14 s on one shared H100.", "rev-vdW-DF2 relaxation of a slab, 6 runs (108 to 112 atoms): 56 to 1,214 s each on 16 vCPUs (AMD EPYC, Intel Xeon).", "rev-vdW-DF2 single point on a slab, with a search for lower electronic states, 3 runs (108 to 112 atoms): 31 to 1,487 s each on 16 vCPUs (AMD EPYC, Intel Xeon).", "r²SCAN+rVV10 single point on a slab, with a search for lower electronic states, 2 runs (108 to 112 atoms): 227 to 252 s each on 16 vCPUs (AMD EPYC).", "optB88-vdW single point on a slab, with a search for lower electronic states, 2 runs (108 to 112 atoms): 95 to 145 s each on 16 vCPUs (Intel Xeon).", "RPBE single point on a slab, with a search for lower electronic states, 2 runs (108 to 112 atoms): 77 to 122 s each on 16 vCPUs (AMD EPYC, Intel Xeon).", "rev-vdW-DF2 force constants of an adsorbate by finite differences in the DFT code (112 atoms): 508 s on 16 vCPUs (AMD EPYC)."]}